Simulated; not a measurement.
{"formula": "Hg3CdTe4", "space_group": "P-43m", "property": "orbital make-up of the electronic states", "method": {"name": "r²SCAN+rVV10, with Löwdin's projections of the states", "program": "our DFT code", "known_error": "In our tests on 61 crystals, our DFT code and VASP agreed within 0.05 eV on a centre and 1 point on a share nine times in ten, but another choice of orbitals often changes a share by 10 to 60% of itself, and typically moves a centre by 0.1 eV, or by 0.3 for an early metal's d and 0.7 for a metal's p."}, "notes": ["Our DFT code projects the states on free atoms' orbitals, made orthogonal by Löwdin's method, and our own script averages over energy, so counts and shares are approximate.", "A shell's centre is the mean energy of the middle 80% of its filled states, over all its element's atoms, and its marks are the means around their 10% and 90% points. Its count includes its share of the bonds, so a formally empty shell has one too.", "In our tests against measurement (in arXiv:1505.05245 and arXiv:2007.11150), r²SCAN put the d states of Zn and Cd 1.6 to 3.2 eV too high.", "Energies are from the Fermi level, and states are counted down to −17 eV. A shell may have gaps between its marks, so its centre is a mean and needn't be a level. Weight in a distant band can pull a mark far out, and the centre too.", "Densities of states are of both spins, and are converged to about 5%, except beside narrow peaks and in dips. Those at the Fermi level are averaged over about 0.1 eV, so beside a steep edge they take in its tail.", "The rest of the states lies in shells that aren't named, such as most elements' outer s, or in no orbital, as between the atoms. Most metals' empty p shells aren't projected on, so their neighbours' counts and shares take in part of that weight.", "These states are calculated without spin–orbit coupling, which would split Hg 5d and Te 5p."], "caution": "The crystal's structure or ground state is in some doubt; see the notes after the results.", "structure": {"cell": {"a": 6.525}, "sites": [["Hg", "3c", 0, 0.5, 0.5], ["Cd", "1a", 0, 0, 0], ["Te", "4e", 0.2496, 0.2496, 0.2496]], "relaxed_in": "r²SCAN+rVV10", "starting_structure": "a calculated one from the Materials Project"}, "values": {"filled_shells": {"Hg 5d": {"electrons_per_atom": 10.0, "centre_eV": -6.95, "lower_mark_eV": -7.2, "upper_mark_eV": -6.2}, "Cd 4d": {"electrons_per_atom": 10.0, "centre_eV": -8.63, "lower_mark_eV": -8.7, "upper_mark_eV": -8.6}, "Te 5s": {"electrons_per_atom": 1.9, "centre_eV": -11.23, "lower_mark_eV": -11.7, "upper_mark_eV": -7.1}, "Te 5p": {"electrons_per_atom": 4.9, "centre_eV": -2.35, "lower_mark_eV": -5.8, "upper_mark_eV": -0.8}}, "states_at_the_fermi_level_per_eV_per_atom": 0.002, "mean_states_per_eV_per_atom_in_ranges_from_the_fermi_level": {"−1.5 to 0 eV": 0.57, "−0.3 to 0 eV": 0.13, "0 to 0.3 eV": 0.0, "0 to 1.5 eV": 0.043}, "shares_at_the_fermi_level_percent": {"Te 5p": 88, "Hg 5d": 7, "Cd 4d": 1, "the rest": 3}, "states_at_the_fermi_level_per_eV_per_atom_of_its_element": {"Hg 5d": 0.0, "Cd 4d": 0.0, "Te 5s": 0.0, "Te 5p": 0.004}}, "ground_state": {"method": "r²SCAN+rVV10", "program": "our DFT code", "energy_above_hull_meV_per_atom": 4, "magnetic_order": "none"}, "notes_on_the_results": {"notes": ["Within 1.5 eV of the Fermi level the density of states, per eV and atom and averaged over about 0.1 eV, is highest (1.03) at the lower end of that range. Unaveraged, it is under 0.002, as in a gap or a very light band, from about +0.00 to +0.45 eV.", "The remaining notes are on the crystal's structure and ground state.", "The ground state's bands, in r²SCAN+rVV10, touch or overlap only slightly, and that functional can close a real gap."]}, "run_times": {"this_property": ["Our DFT code, r²SCAN+rVV10 single point with density of states (8 atoms, 6×6×6 k-mesh, 10×10×10 k-mesh for the density of states): 54 s on 4 vCPUs (AMD EPYC)."]}}